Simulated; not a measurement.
{"formula": "BaMnO3", "space_group": "P6_3cm", "property": "lattice thermal conductivity", "of": {"temperature_K": 600}, "method": {"name": "the phonons' Boltzmann equation with three-phonon, four-phonon and isotope scattering but none by spins, and wave-like tunnelling between branches, on forces from r²SCAN+U", "program": "The DFT code, phono3py 4.13 and FourPhonon 1.3, with our own scripts for the force constants", "known_error": "In our test of r²SCAN near 300 K on 44 crystals that are bonded in three dimensions, it lay typically 13% above single crystals' measured values and 50% above polycrystals', and one in ten was off by a factor of 2. None of those was a metal or a magnet, or held hydrogen."}, "notes": ["The conductivity is a mean over directions, for the perfect lattice as it is at 0 K, whether or not that survives to this temperature.", "The force constants were fitted to the forces in 48 randomly displaced supercells, with Born charges found by perturbation theory with PBEsol+U, on the crystal as relaxed in that, with a U of 3.9 eV on Mn.", "The strongest bonds set the cubic forces' share, which says little of a loosely held atom.", "The carriers' medians are weighted by the heat that each mode carries, and that of the free path needn't be the product of the other two. These medians follow whichever modes still carry the heat, so more scattering can raise them.", "The carriers' speed along a direction is only its part that way, and the figures that name no direction are of the mean.", "Branches are counted from the lowest at each wavevector.", "The phonons' mesh has 225 wavevectors, and a listed mode's share of the heat is that of all its equivalent wavevectors together. The modes nearest Γ also stand for the longer waves that the mesh misses, so their shares, and those of the lowest frequencies, depend on the mesh. The four-phonon rates are sampled at random, so the lifetime and share of a mode that is scattered mostly that way can be far off.", "Tunnelling between branches is in the conductivity, and is left out of the shares of the heat and of the medians.", "The grains' walls are taken to scatter every phonon. The values by axis within one grain have the bulk crystal's tunnelling.", "An element's sites are numbered in the order in which the structure lists them.", "The heat capacity and the diffusivity too are the vibrations' alone.", "Wavevectors q are in the reciprocal axes of the conventional cell.", "The remaining notes are on the crystal's structure and ground state.", "In our tests on oxides, the gap in r²SCAN with a U missed measured ones by 0.5 eV on average, and was about as often too wide as too narrow.", "r²SCAN+U can choose the wrong magnetic order, or give one to a crystal that really has none."], "values": {"conductivity_W_per_m_K": 6.2, "conductivity_by_axis_W_per_m_K": {"a": 1.3, "b": 1.3, "c": 16}, "isotopically_pure_conductivity_W_per_m_K": 6.3, "conductivity_in_100_nm_grains_W_per_m_K": 5.6, "conductivity_by_axis_within_one_100_nm_grain_W_per_m_K": {"a": 1.2, "b": 1.2, "c": 14}, "frequency_below_which_heat_is_carried_in_100_nm_grains_cm-1": {"50%": 237, "90%": 444}, "percent_of_heat_by_the_lowest_three_branches_in_100_nm_grains": 5, "lattice_thermal_diffusivity_mm2_per_s": 2.2, "isochoric_heat_capacity_MJ_per_m3_K": 2.8, "heat_carriers": {"median_free_path_nm": 11, "median_speed_km_per_s": 6.7, "median_lifetime_ps": 1.6, "percent_of_heat_capacity_that_carries_half_the_heat": 2.5}, "heat_carriers_along_the_best_direction": {"median_speed_km_per_s": 7.3, "median_lifetime_ps": 1.5, "percent_of_heat_capacity_that_carries_half_the_heat": 2.1}, "heat_carriers_along_the_worst_direction": {"median_speed_km_per_s": 1.8, "median_lifetime_ps": 2.2, "percent_of_heat_capacity_that_carries_half_the_heat": 0.49}, "frequency_below_which_heat_is_carried_cm-1": {"50%": 237, "90%": 439}, "percent_of_heat_by_frequency_cm-1": {"0 to 300": 70, "300 to 400": 16, "400 to 500": 9, "500 to 600": 4, "over 600": 2}, "percent_of_heat_by_branch": {"1": 2, "2": 3, "3": 1, "4": 1, "5": 0, "6": 0, "7 to 90": 93}, "modes_that_carry_the_most_heat": [{"branch": 37, "at": "q = (1/5, 1/5, 4/9)", "equivalent_wavevectors": 12, "frequency_cm-1": 285, "speed_km_per_s": 7.8, "lifetime_ps": 3.9, "percent_of_heat": 2.3}, {"branch": 37, "at": "q = (1/5, 0, 4/9)", "equivalent_wavevectors": 12, "frequency_cm-1": 284, "speed_km_per_s": 7.8, "lifetime_ps": 3.7, "percent_of_heat": 2.2}, {"branch": 37, "at": "q = (2/5, 0, 4/9)", "equivalent_wavevectors": 12, "frequency_cm-1": 285, "speed_km_per_s": 7.8, "lifetime_ps": 3.2, "percent_of_heat": 1.9}, {"branch": 37, "at": "q = (2/5, 1/5, 4/9)", "equivalent_wavevectors": 12, "frequency_cm-1": 285, "speed_km_per_s": 7.7, "lifetime_ps": 3.1, "percent_of_heat": 1.8}, {"branch": 38, "at": "q = (2/5, 0, 4/9)", "equivalent_wavevectors": 12, "frequency_cm-1": 286, "speed_km_per_s": 7.7, "lifetime_ps": 3.0, "percent_of_heat": 1.7}, {"branch": 38, "at": "q = (2/5, 1/5, 4/9)", "equivalent_wavevectors": 12, "frequency_cm-1": 286, "speed_km_per_s": 7.7, "lifetime_ps": 2.9, "percent_of_heat": 1.6}, {"branch": 35, "at": "q = (1/5, 1/5, 1/3)", "equivalent_wavevectors": 12, "frequency_cm-1": 224, "speed_km_per_s": 8.4, "lifetime_ps": 2.1, "percent_of_heat": 1.6}, {"branch": 34, "at": "q = (2/5, 0, 1/3)", "equivalent_wavevectors": 12, "frequency_cm-1": 222, "speed_km_per_s": 8.5, "lifetime_ps": 2.1, "percent_of_heat": 1.6}], "heat_capacity_weighted_anharmonic_linewidth_percent_of_frequency": 3.9, "cubic_forces_at_classical_thermal_displacements_percent_of_harmonic": 21, "four_phonon_percent_of_heat_carrying_phonons_scattering": 22, "tunnelling_percent_of_conductivity": 11}, "structure": {"cell": {"a": 9.906, "c": 4.868}, "sites": [["Ba", "6c", 0.3338, 0, 0], ["Mn", "2a", 0, 0, 0.1895], ["Mn", "4b", "1/3", "2/3", 0.2933], ["O", "6c", 0.1477, 0, 0.4375], ["O", "12d", 0.1856, 0.5188, 0.5448]], "relaxed_in": "r²SCAN+U (U = 1.7 eV on Mn)", "starting_structure": "a measured one from the Crystallography Open Database"}, "ground_state": {"method": "r²SCAN+U", "program": "dft", "energy_above_hull_meV_per_atom": 0, "magnetic_order": "antiferromagnetic"}, "notes_on_the_results": {"notes": ["The forces are those of the antiferromagnetic state that was calculated, at 0 K. Its spins then have less symmetry than the crystal, so the fit averages the force constants over their domains, and misses the harmonic forces by 0.6%. Heat that the spins carry is left out, and so is their scattering of phonons. That scattering would lower the lattice's part, above all where the spins are disordered. In our test at 300 K, MnF₂, MnO and MnTe, and NiO and Fe₂O₃ with a U, came out at 0.7 to 1.4 times their measured conductivities, but Cr₂O₃ at 3.4 times.", "The conductivity would be 31% higher without four-phonon scattering, and unchanged in the relaxation-time approximation.", "Tunnelling isn't calculated again for the mean values without four-phonon scattering, with one isotope of each element and in grains, but is held at 0.67 W/(m K).", "By the fitted force constants, the lowest optical mode at Γ is 23 cm⁻¹, moving the atoms mostly along c, with 52% of its kinetic energy on Mn (52% on Mn2) and 47% on O (47% on O2); and the lowest mode of the waves that double the cell, at M, is 23 cm⁻¹, moving the atoms mostly along c, with 41% of its kinetic energy on Mn (37% on Mn2), 36% on O (33% on O2) and 24% on Ba. Under 40 cm⁻¹ the fit can be off by tens of cm⁻¹, and can hide a weak instability.", "A separate calculation of its harmonic spectrum, by frozen waves, found no imaginary mode at its own wavevectors."]}, "run_times": {"this_property": ["Drawing of randomly displaced supercells: 2 s on 4 vCPUs (AMD EPYC).", "r²SCAN+U single point, 52 runs (spin-polarised): from 28 s (90 atoms, 4 k-points) to 1.7 min (150 atoms, 4 k-points) on 16 vCPUs (AMD EPYC), summing to 48 min.", "PBEsol+U single point (30 atoms, 45 k-points, spin-polarised): 60 s on 4 vCPUs (AMD EPYC).", "PBEsol+U single point (30 atoms, 128 k-points, spin-polarised): 37 s on 16 vCPUs (AMD EPYC).", "PBEsol+U relaxation (30 atoms, 45 k-points, spin-polarised, 6 steps): 65 s on 16 vCPUs (AMD EPYC).", "PBEsol+U single point with band energies, 2 runs (30 atoms, 128 k-points, spin-polarised): 33 s (bands at 4 k-points) and 81 s (bands at 68 k-points) on 16 vCPUs (AMD EPYC).", "PBEsol+U DFPT permittivity and Born charges with their ground state (30 atoms, 54 k-points, 96-point k-mesh for the field's response in a reduced basis, spin-polarised): 11 min on 16 vCPUs (AMD EPYC).", "phono3py and FourPhonon, phonon Boltzmann transport with three-phonon scattering and randomly sampled four-phonon processes, after a fit of force constants to given forces (30 atoms, 225 three-phonon q-points): 3.8 min on 16 vCPUs (AMD EPYC).", "Together these used 18 vCPU-hours."]}}